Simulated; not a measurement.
{"film": "amorphous InGaZnO₄ (cooled at 3 K/ps)", "defect": "one H in an oxygen vacancy", "method": "Plane-wave PAW DFT in VASP 6.6.1, with the potentials In_d, Ga_d_GW, Zn, O and H, at 450 eV, in a periodic amorphous cell of about 72 metal atoms, made self-consistent at the one k-point (¼, ¼, ¼). Each run begins with a rough one in PBEsol, which in a charged cell gives a BRMIX warning, as it starts from neutral atoms. Every run is a single point at a structure that r²SCAN relaxed in our DFT code, in a cell that a learned potential had quenched. A defect's structure is a minimum from a search about one site. It needn't be the lowest there, nor its charge the stable one. The cell has one defect for about 100 O, and a uniform background cancels any charge. Its O are matched to the perfect film's by the least movement, which also names any vacant site, and a distance from the defect is from the nearest of that site and its H. r²SCAN and LAK are meta-GGAs, and HSE06 is a screened hybrid. A quadrupole coupling, as NMR sees it, is C_Q = eQV_zz/h, where V_zz is the largest principal value in size of the electric field gradient at the nucleus, with the atoms at rest and no spin. η is that tensor's asymmetry, from 0 to 1, and near 1 the sign of C_Q means little. Q is 2.85783 for ²H, −25.58 for ¹⁷O, 772 for ¹¹⁵In, 107 for ⁷¹Ga and 122 for ⁶⁷Zn, in mb (Pyykkö, Mol. Phys. 116, 1328, 2018), the last good to 8%. The cores are frozen, so their polarisation is left out. The atoms described are any H, any hydroxyl's O, the nearest metal to any H on metal and, where electrons are trapped, the nearby metal or pair of metals whose spheres gain most s electrons in r²SCAN. Beside an H, those must also match the metals that hold the electrons in our DFT code. If that leaves no O or no metal, the most changed one is added, which is that within 4 Å whose 1s level the defect moves most, up or down. In, Ga and Zn count as bonded to O within 2.65, 2.35 and 2.5 Å, and to H within 2.45, 2.2 and 2.25, and H to O within 1.3.", "film's_making": "The film is modelled by 8 cubic, periodic and stoichiometric cells of 168 atoms, with no surface and no hydrogen of their own. A learned potential cooled each from a melt, at 3 K/ps from 1,900 to 700 K, at no pressure. r²SCAN relaxed the cells to zero pressure, though a cube keeps a shear stress of about 1 GPa, and aged them: it put a vacancy (neutral, and +2) or a proton at each O, or a hydride beside each metal atom, relaxed, undid that and relaxed again, and kept any form that was over 0.04 eV lower with no O–O or metal–metal bond. A wider search can still find lower ones. A sputtered or ALD film isn't made so, and its structure may differ.", "known_errors": "Against PySCF's r²SCAN with all electrons in 11 small molecules, the gradients at In, Ga and Zn were on average 10 to 12% too small with the usual potentials, and 2 to 4% with semicore ones, which free the next s and p shells. With either they were about 4% too small at O, and 3% too large at H. In four cells of amorphous InGaZnO₄, semicore potentials raised In's by 10%, Ga's by 9% and Zn's by 4%. No value here is corrected for that. In five defects' cells with the usual potentials, a cutoff of 600 eV or four k-points moved an element's in r²SCAN by under 1% on average. No larger cell was tried, and no second code has repeated a film.", "lab_check": "Against seven measured couplings of Zn, Ga and O in crystalline oxides and hydroxides, r²SCAN's median miss was 20%, which misses our bar of 15%, LAK's 20% and HSE06's 18%. r²SCAN's were 20 to 26% too small at three Ga, 43% at the one Zn, and up to 17% too large at three O. With semicore potentials, which we tried afterwards, its median miss was 18%. We found none at In or H, or in a film.", "series": "Quadrupole couplings: single H atoms in oxygen vacancies in amorphous InGaZnO₄ (cooled at 3 K/ps)", "cell": {"name": "cell 3, site 85", "atoms_with_no_defect": "In24 Ga24 Zn24 O96", "side_Å": 12.85, "film's_density_g/cm³": 5.88}, "charge": "−1", "hydrogen_is": "H on metal", "metals_about_the_vacant_site_in_the_perfect_film": "Ga2Zn2", "atoms_within_4_Å_of_the_defect_or_described_below,_by_their_numbers_in_this_cell,_xyz_in_Å": "the vacant site: -3.35 0.80 0.19; H 167: 0.00 0.00 0.00; Zn 50: -2.12 1.23 -0.13; Zn 66: -3.60 -0.69 0.60; Ga 40: -0.36 -1.22 0.96; Zn 59: 0.65 1.72 -0.04; Ga 38: -4.11 2.73 1.14; O 163: -2.93 3.12 -0.25; O 157: -0.86 1.88 1.39; O 138: -3.29 1.88 2.52; O 82: -0.67 -2.49 -0.29; O 102: -0.29 1.93 -1.75; O 117: 2.55 0.70 -0.01; O 133: -5.69 2.04 0.36; O 90: 1.32 -1.45 1.85; O 79: -4.49 -1.06 -1.40; In 18: -5.74 0.70 -1.33; O 165: -4.12 1.41 -2.60; O 85: -1.57 -1.00 2.31; O 97: 0.93 -1.03 -2.66; Ga 39: 2.80 -0.92 0.82; O 112: -5.40 -0.55 2.04; Ga 25: -1.59 0.81 2.81; Ga 32: -3.42 -0.36 -2.78; O 153: -1.64 -0.42 -2.78; Zn 49: 0.00 0.60 -3.25; O 119: -3.61 -2.64 0.69; In 3: -0.80 -2.31 -2.52; In 21: -3.55 3.48 -2.23; Zn 62: 5.95 0.55 1.40; O 107: 3.03 -2.22 -0.50; O 129: 1.54 3.44 0.33; Ga 43: 2.52 -1.75 -2.29", "about_this_form": ["A wider search in r²SCAN has since found a lower form at this site and charge.", "In r²SCAN this form's highest filled level lies over the conduction edge or within 0.3 eV of it, so in a larger cell the band may take its electrons.", "Its H is bonded as at charge +1, and metals nearby trap the two further electrons. Except in Ga-rich films with no In, such forms nearly always lie over their site's form at +1 in HSE06, even with the Fermi level at the conduction edge."], "nuclei": [{"nucleus": "²H of atom 167", "is": "an H on metal", "neighbours_(and_how_many_O_each_metal_has)": "Ga at 1.59 Å (3 O), Zn at 1.84 Å (4 O); nearest O at 2.49 and 2.59 Å", "C_Q_MHz": {"r²SCAN": 0.086, "LAK": 0.089, "HSE06": 0.088}, "η": {"r²SCAN": 0.05, "LAK": 0.05, "HSE06": 0.05}}, {"nucleus": "¹⁷O of atom 153", "is": "the most changed O within 4 Å", "neighbours_(and_how_many_O_each_metal_has)": "Ga at 1.78 Å (4 O), Zn at 1.98 Å (4 O), In at 2.08 Å (6 O)", "from_the_defect_Å": 3.25, "in_the_perfect_film": "Ga at 1.82 Å (4 O), Zn at 2.04 Å (4 O), In at 2.14 Å (6 O), Zn at 2.24 Å (4 O)", "moved_from_there_Å": 0.36, "in_the_perfect_film_in_r²SCAN": {"C_Q_MHz": 2.31, "η": 0.69}, "C_Q_MHz": {"r²SCAN": 4.76, "LAK": 4.42, "HSE06": 5.01}, "η": {"r²SCAN": 0.5, "LAK": 0.51, "HSE06": 0.49}}, {"nucleus": "⁷¹Ga of atom 40", "is": "the nearest metal to an H on metal", "neighbours": "O at 1.80, 1.84 and 1.91 Å; H at 1.59 Å; nearest metal Ga at 3.02 Å", "from_the_defect_Å": 1.59, "in_the_perfect_film": "O at 1.79, 1.86, 1.88 and 1.89 Å; nearest metal Ga at 2.80 Å", "moved_from_there_Å": 0.22, "in_the_perfect_film_in_r²SCAN": {"C_Q_MHz": -21.0, "η": 0.52}, "C_Q_MHz": {"r²SCAN": 20.2, "LAK": 20.4, "HSE06": 20.9}, "η": {"r²SCAN": 0.47, "LAK": 0.47, "HSE06": 0.49}}, {"nucleus": "⁶⁷Zn of atom 50", "is": "a metal with a share of the trapped electrons", "neighbours": "O at 2.06 and 2.08 Å; nearest metal Zn at 2.53 Å", "from_the_defect_Å": 1.34, "in_the_perfect_film": "O at 1.93, 2.03, 2.04 and 2.05 Å; nearest metal Zn at 2.76 Å", "moved_from_there_Å": 0.86, "s_electrons_gained_in_r²SCAN": 0.13, "in_the_perfect_film_in_r²SCAN": {"C_Q_MHz": 28.6, "η": 0.62}, "C_Q_MHz": {"r²SCAN": 22.9, "LAK": 23.5, "HSE06": 23.4}, "η": {"r²SCAN": 0.92, "LAK": 0.96, "HSE06": 0.97}}, {"nucleus": "⁶⁷Zn of atom 66", "is": "a metal with a share of the trapped electrons", "neighbours": "O at 1.96, 2.21 and 2.31 Å; nearest metal Zn at 2.53 Å", "from_the_defect_Å": 1.57, "in_the_perfect_film": "O at 1.88, 1.89, 2.01 and 2.36 Å; nearest metal In at 3.13 Å", "moved_from_there_Å": 0.47, "s_electrons_gained_in_r²SCAN": 0.07, "in_the_perfect_film_in_r²SCAN": {"C_Q_MHz": 39.2, "η": 0.81}, "C_Q_MHz": {"r²SCAN": -29.3, "LAK": -30.5, "HSE06": -30.8}, "η": {"r²SCAN": 0.21, "LAK": 0.2, "HSE06": 0.19}}], "other_atoms_within_4_Å": {"columns": "the atom (and its neighbours), its distance from the defect in Å, C_Q in MHz in the perfect film in r²SCAN, the same here in r²SCAN, LAK and HSE06, and η here in r²SCAN", "rows": ["Zn 59 (4 O and 1 H, was 4 O) 1.84 15.7 -10.1 -10.4 -10.5 0.50", "Ga 38 (4 O, was 5 O) 2.27 -7.5 19.7 19.8 20.3 0.36", "O 163 (InGaZn) 2.39 4.35 -3.85 -3.67 -4.08 0.30", "O 157 (GaZn3, was Ga2Zn2) 2.49 2.46 3.39 3.22 3.51 0.44", "O 138 (InGa2, was InGa2Zn) 2.57 3.89 -3.97 -3.82 -4.11 0.94", "O 82 (InGa2) 2.59 4.95 4.94 4.58 5.17 0.48", "O 102 (GaZn2, was GaZn3) 2.63 -2.86 -3.17 -2.94 -3.37 0.74", "O 117 (InGaZn2) 2.64 -2.82 -2.98 -2.83 -3.11 0.24", "O 133 (InGa2Zn) 2.64 3.45 3.58 3.36 3.74 0.61", "O 90 (Ga3) 2.69 6.35 5.88 5.48 6.11 0.20", "O 79 (In2GaZn) 2.70 4.71 3.71 3.51 4.02 0.05", "In 18 (5 O) 2.83 -125 -143 -141 150 0.99", "O 165 (In3Ga) 2.95 -2.87 -2.54 -2.42 -2.62 0.77", "O 85 (Ga2Zn) 2.97 3.18 3.80 3.69 4.00 0.63", "O 97 (InGaZn) 3.00 5.43 5.30 4.94 5.50 0.69", "Ga 39 (4 O) 3.06 7.3 -6.4 -6.5 -6.7 1.00", "O 112 (In2Zn2) 3.08 2.33 2.62 -2.47 -2.75 0.99", "Ga 25 (5 O) 3.16 -15.6 -10.0 -10.2 -10.5 0.16", "Ga 32 (4 O) 3.18 16.7 21.0 21.0 21.8 0.76", "Zn 49 (4 O) 3.30 -32.1 -14.3 -14.6 -14.9 0.68", "O 119 (In2Zn) 3.49 5.61 6.33 5.87 6.60 0.43", "In 3 (6 O) 3.51 -200 -226 -223 -240 0.72", "In 21 (5 O) 3.61 -319 217 214 230 0.54", "Zn 62 (5 O) 3.76 18.0 12.7 13.0 13.1 0.53", "O 107 (InGa2Zn) 3.79 -3.21 -3.05 -2.87 -3.20 0.90", "O 129 (In2Zn) 3.79 4.67 4.74 4.30 5.04 0.84", "Ga 43 (4 O) 3.83 16.4 17.9 18.0 18.7 0.94"]}, "run_times": ["r²SCAN ground state, with core levels and field gradients, in VASP, 2 runs (168 atoms): 634 to 847 s each on 16 vCPUs (AMD EPYC, Intel Xeon).", "LAK ground state, with core levels and field gradients, in VASP (168 atoms): 1,073 s on 16 vCPUs (Intel Xeon).", "HSE06 ground state, with core levels and field gradients, in VASP (168 atoms): 4,160 s on 16 vCPUs (AMD EPYC)."]}